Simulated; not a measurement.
{"formula": "K2Ir(NH3)Cl5", "space_group": "Pnma", "property": "band gap", "method": {"name": "HSE06, without phonons or spin–orbit coupling, but for the values that name the coupling", "program": "dft", "known_error": "We have no test on such crystals, and in our tests on nine compounds of Pd, Pt or Ir without moments, none an oxide, fluoride or chloride, HSE06 missed the measured gap by 0.3 eV on average, either way."}, "notes": ["If this gap lies between the filled and the empty d levels of Ir, excitations within that shell can absorb light far below it.", "The change that spin–orbit coupling makes to the gap is from HSE06 made self-consistent with it.", "HSE06's band edges weren't searched for again with the coupling, so its gap with that may really be narrower."], "caution": "The crystal's structure or ground state is in some doubt; see the notes after the results.", "structure": {"cell": {"a": 13.567, "b": 9.783, "c": 7.27}, "sites": [["K", "8d", 0.1563, -0.0016, 0.119], ["Ir", "4c", 0.3889, 0.25, 0.1923], ["N", "4c", 0.0098, 0.25, 0.4753], ["H", "4c", 0.0745, 0.25, 0.4037], ["H", "8d", 0.0121, 0.1656, 0.5576], ["Cl", "4c", 0.2458, 0.25, 0.3847], ["Cl", "4c", 0.2906, 0.25, 0.9235], ["Cl", "4c", 0.4932, 0.25, 0.4542], ["Cl", "8d", 0.1089, 0.5092, 0.6919]], "relaxed_in": "r²SCAN", "starting_structure": "a calculated one from the Materials Project"}, "values": {"band_gap_eV": 3.55, "gap_type": "direct", "valence_top_at": "Γ", "conduction_bottom_at": "Γ", "least_direct_gap_eV": 3.55, "band_gap_with_spin_orbit_eV": 3.37, "least_direct_gap_with_spin_orbit_eV": 3.37}, "ground_state": {"method": "r²SCAN", "program": "dft", "energy_above_hull_meV_per_atom": 0, "band_gap_eV": 2.34, "band_gap_with_spin_orbit_eV": 2.15, "magnetic_order": "none"}, "notes_on_the_results": {"notes": ["The remaining notes are on the crystal's structure and ground state.", "The ground state's band edges weren't searched for again with spin–orbit coupling, so its gap with that may be too wide."]}, "run_times": {"this_property": ["HSE06 single point with band energies (48 atoms, 8 k-points, bands at 5 k-points): 37 s on 32 vCPUs (AMD EPYC).", "HSE06 single point (48 atoms, 4 k-points): 19 s on 32 vCPUs (AMD EPYC).", "HSE06+SOC single point (48 atoms, 4 k-points): 86 s on 32 vCPUs (AMD EPYC).", "Together these used 76 vCPU-minutes."]}}